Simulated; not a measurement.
{"formula": "Ba2GdInSe5", "space_group": "Cmc2_1", "property": "relaxed structure and ground state", "method": {"name": "optB88-vdW", "program": "VASP 6.6.1", "in_general": "The crystal is relaxed with density functional theory in VASP, a plane-wave PAW code, using optB88-vdW, a nonlocal van der Waals functional, with spin. DFT starts from a learned potential's guess (PET-MAD or PET-OMat) where that lies near the starting structure, and from the starting structure too where the guess goes far. A few collinear magnetic orders are tried wherever a moment survives, and the relaxation keeps the starting symmetry unless such an order lowers it. All this is at 0 K, for perfectly ordered crystals, without zero-point energy, spin–orbit coupling or a Hubbard U. VASP gives the energies, forces and stresses, and our own optimiser moves the atoms and the cell, with the stress corrected for the finite cutoff."}, "caution": "Some of these results are doubtful; see the notes after them.", "structure": {"cell": {"a": 4.313, "b": 18.947, "c": 13.355}, "sites": [["Ba", "4a", 0, 0.1172, 0], ["Ba", "4a", 0, 0.1322, 0.3676], ["Gd", "4a", 0, 0.2102, 0.665], ["In", "4a", 0, 0.4495, 0.2445], ["Se", "4a", 0, 0.0489, 0.6287], ["Se", "4a", 0, 0.2911, 0.0227], ["Se", "4a", 0, 0.3134, 0.3155], ["Se", "4a", 0, 0.3575, 0.6812], ["Se", "4a", 0, 0.4942, 0.9185]], "relaxed_in": "optB88-vdW", "starting_structure": "a measured one from the Crystallography Open Database", "before_relaxation": {"space_group": "Cmc2_1", "cell": {"a": 4.269, "b": 18.79, "c": 13.269}, "sites": [["Ba", "4a", 0, 0.1166, 0], ["Ba", "4a", 0, 0.1319, 0.3678], ["Gd", "4a", 0, 0.2109, 0.664], ["In", "4a", 0, 0.4485, 0.2447], ["Se", "4a", 0, 0.0491, 0.6321], ["Se", "4a", 0, 0.2909, 0.0217], ["Se", "4a", 0, 0.3138, 0.314], ["Se", "4a", 0, 0.3581, 0.6814], ["Se", "4a", 0, 0.495, 0.9157]]}}, "values": {"volume_Å3_per_atom": 30.32, "density_g_per_cm3": 5.73, "formation_energy_eV_per_atom": -1.734, "band_gap_eV": 0.98, "least_direct_gap_eV": 0.98, "magnetic_order": "antiferromagnetic", "net_spin_moment_μB_per_formula_unit": 0.0, "largest_atomic_spin_moment_μB": 6.88}, "measured": ["Measured at 153 K: a = 4.269 Å, b = 18.790 Å and c = 13.269 Å (Yin et al., Inorganic Chemistry, 2012; COD 4329521). The relaxed volume is 2.5% larger. In the measured cell, the relaxed fractional coordinates put every atom within 0.05 Å of its measured place."], "notes_on_the_results": {"notes": ["Relaxed Ba₂GdInSe₅: space group Cmc2_1, 18 atoms in the primitive cell, 30.32 Å³ per atom, 5.73 g/cm³", "Neighbours: Ba1 and Ba2 have 8 Se at 3.28 to 3.83 Å. Gd has 6 Se at 2.80 to 3.09 Å [GdSe₆ octahedron, uneven bonds, angles 84 to 97°]. In has 4 Se (1 at 2.56, 2 at 2.65 and 1 at 2.75 Å) [InSe₄, with angles of 94, 102, 109 and 122°]. Se1 has 2 In at 2.65 Å (109° apart), 1 Gd at 3.09 Å and 2 Ba at 3.59 and 3.83 Å. Se2 has 2 Gd at 2.87 Å (97° apart) and 3 Ba (1 at 3.31 and 2 at 3.32 Å). Se3 has 1 In at 2.75 Å, 2 Gd at 2.98 Å and 3 Ba (1 at 3.50 and 2 at 3.53 Å). Se4 has 1 Gd at 2.80 Å and 4 Ba (2 at 3.28 and 2 at 3.30 Å). Se5 has 1 In at 2.56 Å and 4 Ba (2 at 3.29 and 2 at 3.36 Å). The shortest Gd–In distance is 3.86 Å.", "Formation energy: −1.734 eV per atom, from bcc Ba (space group Im-3m), hcp Gd (space group P6_3/mmc, antiferromagnetic in optB88-vdW, unlike the real metal), tetragonal In (space group I4/mmm) and trigonal Se (space group P3_121).", "Magnetism: undecided, since the lowest states are too close to rank with confidence. One has a net moment of 7.0 μB per formula unit, and the results here are for another, which is antiferromagnetic, with no net moment. Spins are parallel out to 4.31 Å, and opposed in all of the Gd–Gd pairs at 7.18 Å and in none at 8.63 Å. The spins form alternating (001) layers, 6.7 Å apart. The moments within atomic spheres, whose radii are about 0.4 of each atom's shortest bond and so grow with it, are Gd ±6.88 μB.", "No state is clearly lower than this one, of those found from seven collinear starts. On the structure relaxed from parallel spins, rougher runs with fewer k-points give the states these energies in meV per Gd, by the share of Gd–Gd pairs that are opposed: all at 4.31 Å, half at 7.18 Å and half at 9.72 Å, −2.5; none at 4.31 Å, half at 7.18 Å and all at 9.72 Å, −0.3; none at 4.31 Å, all at 7.18 Å and all at 9.72 Å, −0.3; this order (none at 4.31 Å, all at 7.18 Å and none at 9.72 Å), −0.2; parallel, 0. With the full k-points, and relaxed only where that promised a gain, this state lies 0.2 meV per Gd below parallel spins. Relaxing this order promised next to no gain, so its structure is the one to which the parallel start relaxed. The gap depends on the order: in optB88-vdW and on the same k-points, the other state, with a net moment of 7.0 μB per formula unit, has a gap that is 0.06 eV narrower. The list leaves out further states, from −0.2 up.", "Band gap (optB88-vdW): 0.98 eV, direct, at Γ."]}, "run_times": {"this_calculation": ["VASP, optB88-vdW single point, 14 runs (spin-polarised): from 1.8 min (18 atoms, 10 k-points, light settings) to 52 min (36 atoms, 40 k-points) on 32 vCPUs, summing to 2.5 h.", "The learned potential PET-OMat, finite-difference Hessian to precondition DFT's relaxation (18 atoms): 12 s on 4 vCPUs (AMD EPYC).", "VASP, optB88-vdW relaxation (18 atoms, 20 k-points, spin-polarised, 4 steps): 14 min on 32 vCPUs (Intel Xeon).", "VASP, optB88-vdW single point with band energies (18 atoms, 80 k-points, bands at 93 k-points, spin-polarised): 27 min on 32 vCPUs (Intel Xeon).", "Together these used 101 vCPU-hours."]}}